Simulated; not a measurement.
{"formula": "LaCu2Al4Si", "space_group": "Pmm2", "property": "plasma frequency and Fermi velocity", "method": {"name": "r²SCAN", "program": "The DFT code and BoltzTraP2 26.3.1", "known_error": "In our tests on 28 metals, its plasma frequencies missed the measured ones by 13% in the median and were mostly too high, most of all in the magnets Fe and FeSn, at 1.7 and 2.6 times the measured."}, "notes": ["BoltzTraP2 interpolated the bands from 630 irreducible k-points. The sums over the Fermi surface are at 300 K, without spin–orbit coupling. The plasma frequency is Drude's, unscreened. All electrons are taken to have one mean free path λ, which isn't calculated. Correlations that make electrons heavier are left out."], "caution": "The crystal's structure or ground state is in some doubt; see the notes after the results.", "structure": {"cell": {"a": 4.218, "b": 4.232, "c": 7.941}, "sites": [["La", "1a", 0, 0, 0], ["Cu", "1a", 0, 0, 0.4818], ["Cu", "1d", 0.5, 0.5, 0.1602], ["Al", "1b", 0, 0.5, 0.3188], ["Al", "1b", 0, 0.5, 0.6578], ["Al", "1c", 0.5, 0, 0.6501], ["Al", "1d", 0.5, 0.5, 0.8565], ["Si", "1c", 0.5, 0, 0.3127]], "relaxed_in": "r²SCAN", "starting_structure": "a calculated one from the Materials Project"}, "values": {"plasma_frequency_eV": 4.1, "rms_fermi_velocity_1e5_m_per_s": 7.49, "resistivity_times_mean_free_path_1e-16_ohm_m2": 24.7, "lowest_plasma_frequency_eV": 1.97, "highest_plasma_frequency_eV": 5.2, "resistivity_times_mean_free_path_along_best_axis_1e-16_ohm_m2": 16.2, "resistivity_times_mean_free_path_along_worst_axis_1e-16_ohm_m2": 79.7}, "ground_state": {"method": "r²SCAN", "program": "dft", "energy_above_hull_meV_per_atom": 113, "magnetic_order": "none"}, "notes_on_the_results": {"notes": ["The plasma frequency is 5.20 eV along a, 4.41 along b and 1.97 along c, with a root mean square of 4.10. On their own k-mesh, these sums have 0.20 states per eV and atom at the Fermi level.", "The resistivity times λ is 16.2 × 10⁻¹⁶ Ω m² along a, 21.1 along b and 79.7 along c, with a harmonic mean of 24.7.", "The remaining notes are on the crystal's structure and ground state.", "The crystal lies 113 meV per atom above another structure of this formula, one built by analogy with a form of LaAu₂Al₄Si, in space group P4/nmm."]}, "run_times": {"this_property": ["r²SCAN single point with band energies (8 atoms, 320 k-points, bands at 105 k-points): 35 s on 4 vCPUs (Intel Xeon).", "r²SCAN single point with band energies, 4 runs (8 atoms, 320 k-points): from 8 s (bands at 252 k-points) to 12 s (bands at 630 k-points) on 16 vCPUs (AMD EPYC), summing to 38 s.", "BoltzTraP2, band interpolation and Boltzmann transport, 3 runs (8 atoms, 5 bands): from 8 s (105 irreducible k-points) to 10 s (252 irreducible k-points) on 4 vCPUs (AMD EPYC), summing to 27 s.", "Together these used 14 vCPU-minutes."]}}